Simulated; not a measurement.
{"formula": "RbMgIn2Cl5", "space_group": "Immm", "property": "relaxed structure and formation energy", "method": {"name": "r²SCAN+rVV10", "program": "dft"}, "notes": ["A learned potential took the relaxation's first steps, and DFT finished it. No distortion of lower symmetry was looked for, except any that an order of spins or orbitals brings, so the crystal may be unstable against one.", "The hull is built from a list of measured and predicted phases of these elements, in the same method. Most of those were relaxed by a learned potential and then loosely by DFT, which in a few left the potential's cell as it was.", "A label such as Cl1 counts that element's sites, in the structure's order.", "The formation energy is relative to bcc Rb, hcp Mg, fcc In and Cl₂ molecules.", "Our list of phases has no other structure of this formula, so none was compared.", "The gap of a halide in r²SCAN+rVV10 is typically 25 to 35% too narrow, by our tests."], "values": {"formation_energy_eV_per_atom": -1.669, "energy_above_hull_meV_per_atom": 62, "cohesive_energy_eV_per_atom": 3.28, "band_gap_eV": 3.34, "gap_is_direct": false, "least_direct_gap_eV": 3.36, "density_g_per_cm3": 3.27, "volume_Å3_per_atom": 29.11, "magnetic_order": "none", "dimensions_of_bonding": 3, "is_polar": false, "nearest_neighbours_Å": {"Mg–Cl": 2.42, "In–Cl": 3.08, "Rb–Cl": 3.53}, "neighbours": {"Rb": "10 Cl (8 at 3.53 and 2 at 3.60 Å)", "Mg": "6 Cl (2 at 2.42 and 4 at 2.51 Å) [MgCl₆ octahedron]", "In": "7 Cl (1 at 3.08, 2 at 3.23 and 4 at 3.26 Å)", "Cl1": "2 Mg at 2.42 Å (180° apart), 2 In at 3.08 Å and 2 Rb at 3.60 Å", "Cl2": "1 Mg at 2.51 Å, 3 In (1 at 3.23 and 2 at 3.26 Å) and 2 Rb at 3.53 Å"}, "shortest_distances_of_other_pairs_Å": {"Mg–In": 3.92}, "lowest_mixture_of_other_formulas": [{"formula": "RbMgCl3", "space_group": "P6_3/mmc", "share_of_atoms": 0.556, "formation_energy_eV_per_atom": -2.307, "structure_is_from": "the Materials Project"}, {"formula": "In7Cl9", "space_group": "Pa-3", "share_of_atoms": 0.395, "formation_energy_eV_per_atom": -1.137, "structure_is_from": "the Materials Project"}, {"formula": "In", "share_of_atoms": 0.049}], "energy_above_that_mixture_meV_per_atom": 62}, "structure": {"cell": {"a": 4.832, "b": 7.206, "c": 15.047}, "sites": [["Rb", "2a", 0, 0, 0], ["Mg", "2c", 0.5, 0.5, 0], ["In", "4j", 0.5, 0, 0.2952], ["Cl", "2d", 0.5, 0, 0.5], ["Cl", "8l", 0, 0.2438, 0.3813]], "relaxed_in": "r²SCAN+rVV10", "before_relaxation": {"source": "a calculated one from the Alexandria database", "space_group": "Immm", "cell": {"a": 4.943, "b": 7.447, "c": 15.197}, "sites": [["Rb", "2a", 0, 0, 0], ["Mg", "2c", 0.5, 0.5, 0], ["In", "4j", 0.5, 0, 0.2959], ["Cl", "2d", 0.5, 0, 0.5], ["Cl", "8l", 0, 0.238, 0.3808]]}}, "notes_on_the_results": {"notes": ["Through its 6 Cl, Mg shares faces with 4 In, and corners with 2 Mg (Mg–Cl–Mg 180°) and 4 In. Through its 7 Cl, In shares faces with 2 Mg, edges with 6 In, and corners with 2 Mg and 1 In. That count leaves out Rb.", "No moments survive from a start with parallel spins.", "The band gap is indirect, from the zone-boundary point k = (0, 0, 1) to a point near k = (0, 0.28, 1). At their nearest, the two edges' k-points lie 0.25 Å⁻¹ apart. The least direct gap lies at a point near k = (0, 0.24, 1). Here k is in the reciprocal axes of the conventional cell."], "on_the_method": {"known_error": "On compounds with a large volume per atom in our tests, it missed measured formation enthalpies by 0.06 eV per atom and volumes by 1.7% on average. Its competing phases and elements may have used any of our builds. Put on one zero, their energies agreed within 0.13 meV per atom in nine of ten, but about one magnetic run in fifty ended in another state."}}, "run_times": {"relaxation_and_ground_state": ["The learned potential PET-MAD, first guess at the structure, which DFT may not use (9 atoms): 15 s on 4 vCPUs (AMD EPYC).", "r²SCAN+rVV10 single point (9 atoms, 48 k-points, spin-polarised): 19 s on 4 vCPUs (Intel Xeon).", "r²SCAN+rVV10 relaxation (9 atoms, 48 k-points, 7 steps): 30 s on 4 vCPUs (Intel Xeon).", "r²SCAN+rVV10 relaxation (9 atoms, 135 k-points, 2 steps): 7 s on 16 vCPUs (Intel Xeon).", "r²SCAN+rVV10 single point with band energies, 2 runs (9 atoms, 48 k-points): 10 s (bands at 12 k-points) and 20 s (bands at 43 k-points) on 4 vCPUs (Intel Xeon).", "Together these used 8.1 vCPU-minutes."]}}